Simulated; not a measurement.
{"material": "amorphous SiO₂/largely crystalline HfO₂ with an oxide layer of 75% Mg and 25% Ta", "family": "dipole layers between amorphous silica and largely crystalline hafnia", "design": {"dopant": "Mg", "codopant": "Ta", "share": 25}, "added_cations_1e14_per_cm2": {"Mg": 5.44, "Ta": 1.81}, "method": "Learned potentials made this structure. NEP89 quenched the two films, and PET-MAD relaxed them, and then, with every mass set to 25 u, melted the middle of the stack at 5000 K, held it at 3200 K for 4.5 ps, cooled it to 1400 K in 9 ps and then to 100 K, and relaxed it. r²SCAN at 500 eV (PAW, Γ point, dipole correction) then relaxed it for up to 12 steps, towards 0.12 eV/Å. Atoms tagged 0 stayed where the potentials put them, and those tagged 2 moved as one body. The undoped stacks' and crystalline oxides' values were calculated beforehand in the DFT code, with the same PAW files. A threshold shift is the vacuum step of a blank, which is the same stack with a layer of HfO₂, less this stack's.", "check_against_measurements": "This method missed its check: for six elements, differences between mean shifts were 0.32 V off, where 0.25 was allowed and predicting no change gives 0.44. That supports a large change's direction, and not its size. The other quantities are unchecked.", "limits": "There is no silicon channel, gate metal or fixed charge, and the layer was put at the interface by hand. The potentials have no explicit long-range electrostatics. PET-MAD's energies favour large dipoles more than r²SCAN's do, so it probably exaggerates differences between layers. The slab's free faces can set its gap. The melt's height is fixed by an assumed volume for each oxide, which the added thickness mostly repeats.", "note": "This is one small glass. Its step scatters from glass to glass by 0.6 to 1.2 V, depending on the layer, so only the mean of many is a prediction. A state's shares are as the DFT code divides it among the atoms, and another division would give other shares.", "zero_of_the_shifts": "The blank only adds HfO₂ to HfO₂, which should shift nothing, yet its vacuum step lies 0.26 ± 0.05 V from that of the stack with no layer, for an unknown cause. So the zero of these shifts is unsure by about that much, and those from the blank were mostly more negative than the measured ones.", "threshold_shift_of_all_cells_V": {"mean": -0.267, "standard_error": 0.081, "cells": 128, "mean_from_the_stack_with_no_layer": -0.003}, "r2SCAN": {"vacuum_step_hafnia_less_silica_eV": -0.857, "slab_gap_eV": 4.01, "highest_filled_state_shares": {"O": 0.96, "Si": 0.0, "Hf": 0.03, "Mg": 0.01, "Ta": 0.01}, "lowest_empty_state_shares": {"O": 0.5, "Si": 0.06, "Hf": 0.04, "Mg": 0.36, "Ta": 0.03}, "threshold_shift_V": -0.169, "largest_force_left_eV_per_angstrom": 0.11, "dopants": {"Mg": {"effective_coordination_number": 4.06, "oxygen_bond_angstrom": 2.007, "share_of_its_oxygens_on_Si": 0.38, "share_of_its_oxygens_on_Hf": 0.56}, "Ta": {"effective_coordination_number": 5.69, "oxygen_bond_angstrom": 1.979, "share_of_its_oxygens_on_Si": 0.1, "share_of_its_oxygens_on_Hf": 0.7}}, "Si_O_Si_bridges": 45, "oxygens_on_one_Si": 6, "O_O_bonds": 0}, "structure_from_the_learned_potentials": {"cell_angstrom": [10.5, 10.5, 28.0], "elements": "O Si O Si O O O O O O Si O Si O O O O Si O Si O O O Si O O Si O O O O Si Si Si O O Si O Si O O O O O O O Si Si Si O Si O Si Si O Si O O O O Si O Si Si O O O O O O Si O O Hf O O O O O O O Hf O O Hf O O Hf Hf Hf Hf O O O O O Hf O O O O O Hf O Hf Hf Hf O Hf O Hf Hf O O O Hf O Hf Hf O O O O Hf O O O O O O Hf O O Hf O O Hf O O Hf Hf O O O Mg Ta O O Mg O O O O Mg Mg Mg O Mg O O O O Ta", "tags": "1000110001011011010110111001100111110001110011100010011110000100000001001121121222111222111222112121122121211221121121122122122221122211211222111111111111111111111", "positions_angstrom": [[1.026, 3.1, 10.134], [8.499, 0.38, 6.225], [6.005, 5.307, 7.818], [9.253, 5.872, 6.76], [7.833, 4.245, 12.562], [6.931, 3.868, 9.827], [2.183, 1.842, 8.006], [8.112, 10.235, 7.668], [0.698, 2.908, 6.086], [6.122, 9.03, 9.104], [9.8, 2.844, 6.933], [3.55, 5.98, 10.567], [0.973, 1.85, 9.125], [5.594, 0.103, 7.199], [1.247, 1.848, 12.384], [8.993, 0.641, 11.064], [1.512, 9.627, 7.675], [6.336, 8.504, 10.615], [10.091, 1.973, 8.269], [9.046, 7.497, 9.568], [4.336, 3.848, 9.5], [7.318, 10.379, 5.213], [6.782, 1.0, 9.522], [3.974, 4.473, 10.956], [6.795, 9.795, 11.534], [7.854, 5.862, 5.928], [1.434, 7.113, 5.911], [0.145, 9.154, 11.828], [2.787, 8.352, 9.645], [1.994, 0.681, 5.646], [9.397, 4.352, 7.299], [0.356, 7.513, 11.891], [10.154, 10.106, 10.59], [1.244, 3.344, 11.753], [2.781, 10.265, 13.136], [0.943, 0.847, 14.724], [5.011, 2.874, 6.01], [5.503, 6.865, 5.71], [4.252, 7.87, 5.718], [7.59, 7.432, 10.401], [2.09, 7.542, 12.036], [0.859, 0.453, 9.95], [9.069, 6.907, 8.024], [4.816, 9.271, 5.002], [9.492, 9.059, 9.528], [2.81, 3.829, 11.809], [6.799, 3.731, 11.46], [2.5, 8.381, 8.066], [2.096, 2.129, 6.402], [8.59, 2.023, 6.203], [3.358, 7.517, 10.907], [5.71, 4.23, 5.429], [5.738, 3.947, 8.694], [2.072, 1.112, 13.564], [5.339, 4.342, 11.832], [7.383, 0.736, 11.006], [1.255, 2.66, 19.272], [1.685, 7.072, 7.531], [0.053, 6.23, 5.792], [9.991, 10.393, 5.919], [1.025, 9.971, 6.145], [4.738, 2.754, 19.168], [6.66, 10.376, 8.381], [6.28, 5.552, 6.217], [3.852, 8.416, 7.185], [5.303, 1.534, 5.128], [3.381, 3.003, 5.976], [5.571, 2.79, 7.555], [1.128, 8.597, 5.316], [0.253, 4.3, 12.502], [5.718, 0.02, 5.576], [2.946, 6.941, 5.225], [2.84, 0.029, 17.443], [8.212, 9.207, 17.614], [6.475, 9.254, 21.178], [6.512, 5.157, 17.282], [1.283, 7.838, 18.94], [6.472, 4.007, 21.179], [5.775, 2.384, 17.064], [8.225, 3.681, 22.99], [8.225, 8.933, 22.991], [4.723, 5.122, 21.473], [7.955, 8.727, 15.552], [1.088, 0.124, 19.257], [10.003, 1.455, 18.852], [9.973, 9.255, 21.175], [1.231, 1.239, 22.938], [8.223, 10.37, 21.465], [1.374, 4.034, 17.837], [2.947, 1.428, 18.888], [9.824, 1.425, 15.55], [9.977, 1.281, 20.984], [4.725, 1.239, 22.937], [2.971, 4.008, 21.18], [8.173, 2.658, 18.352], [9.813, 0.138, 17.167], [4.725, 10.369, 21.466], [4.725, 0.162, 19.231], [1.222, 3.679, 22.998], [9.891, 7.995, 17.308], [10.219, 5.25, 17.373], [6.474, 6.532, 20.988], [2.973, 7.785, 22.569], [8.276, 5.394, 19.244], [2.973, 2.532, 22.565], [8.496, 4.291, 16.935], [9.974, 2.535, 22.566], [3.138, 8.064, 17.192], [1.32, 9.113, 17.325], [1.219, 8.932, 22.992], [1.224, 5.12, 21.472], [9.968, 6.676, 18.884], [8.394, 0.782, 14.413], [2.976, 1.285, 20.977], [8.304, 0.199, 19.329], [3.069, 6.813, 18.863], [4.72, 3.679, 22.993], [6.471, 6.658, 18.889], [4.674, 9.414, 17.561], [9.977, 4.004, 21.179], [8.217, 1.242, 22.935], [1.232, 5.368, 19.383], [1.23, 6.492, 22.941], [1.222, 10.371, 21.464], [8.154, 7.895, 19.124], [2.978, 6.535, 20.985], [2.972, 9.26, 21.183], [9.973, 6.531, 20.988], [8.226, 6.491, 22.943], [3.054, 5.248, 17.507], [6.516, 1.505, 18.79], [6.472, 1.282, 20.979], [4.725, 8.929, 22.991], [6.475, 7.783, 22.57], [3.097, 2.146, 14.28], [10.438, 2.692, 17.132], [9.974, 7.787, 22.567], [4.811, 5.365, 19.266], [6.269, 7.912, 17.242], [6.472, 2.534, 22.563], [8.226, 5.121, 21.47], [4.724, 6.488, 22.947], [5.985, 1.862, 14.248], [8.778, 3.243, 15.243], [9.345, 5.141, 13.506], [4.613, 2.026, 15.383], [1.014, 8.56, 15.438], [6.936, 2.077, 11.798], [7.704, 2.521, 13.718], [4.82, 0.038, 15.741], [6.653, 10.496, 17.403], [4.896, 8.018, 11.25], [10.242, 7.023, 13.284], [6.792, 10.428, 15.138], [7.018, 6.936, 15.758], [9.729, 7.663, 15.233], [4.607, 3.971, 15.702], [1.884, 8.789, 13.782], [8.551, 5.878, 15.362], [3.016, 2.763, 17.312], [10.198, 6.828, 10.559], [4.745, 7.925, 19.182], [4.711, 4.048, 17.631]]}, "structure_after_r2SCAN": {"cell_angstrom": [10.5, 10.5, 28.0], "elements": "O Si O Si O O O O O O Si O Si O O O O Si O Si O O O Si O O Si O O O O Si Si Si O O Si O Si O O O O O O O Si Si Si O Si O Si Si O Si O O O O Si O Si Si O O O O O O Si O O Hf O O O O O O O Hf O O Hf O O Hf Hf Hf Hf O O O O O Hf O O O O O Hf O Hf Hf Hf O Hf O Hf Hf O O O Hf O Hf Hf O O O O Hf O O O O O O Hf O O Hf O O Hf O O Hf Hf O O O Mg Ta O O Mg O O O O Mg Mg Mg O Mg O O O O Ta", "tags": "1000110001011011010110111001100111110001110011100010011110000100000001001121121222111222111222112121122121211221121121122122122221122211211222111111111111111111111", "positions_angstrom": [[1.068, 3.053, 10.149], [8.499, 0.38, 6.225], [6.005, 5.307, 7.818], [9.253, 5.872, 6.76], [8.071, 4.312, 12.415], [6.952, 3.912, 9.802], [2.183, 1.842, 8.006], [8.112, 10.235, 7.668], [0.698, 2.908, 6.086], [6.2, 9.01, 9.111], [9.8, 2.844, 6.933], [3.841, 6.043, 10.4], [0.982, 1.828, 9.112], [5.594, 0.103, 7.199], [2.13, 1.695, 12.046], [9.092, 0.658, 11.018], [1.512, 9.627, 7.675], [6.482, 8.514, 10.618], [10.091, 1.973, 8.269], [9.152, 7.488, 9.561], [4.36, 3.779, 9.543], [7.318, 10.379, 5.213], [6.795, 1.008, 9.505], [4.07, 4.537, 10.952], [6.948, 9.814, 11.514], [7.854, 5.862, 5.928], [1.434, 7.113, 5.911], [0.271, 9.115, 11.767], [2.892, 8.392, 9.616], [1.994, 0.681, 5.646], [9.397, 4.352, 7.299], [0.592, 7.51, 11.806], [10.226, 10.076, 10.564], [1.482, 3.137, 11.731], [3.439, 10.037, 12.79], [1.897, 0.938, 14.515], [5.011, 2.874, 6.01], [5.503, 6.865, 5.71], [4.252, 7.87, 5.718], [7.721, 7.429, 10.431], [2.317, 7.51, 11.939], [0.915, 0.424, 9.913], [9.069, 6.907, 8.024], [4.816, 9.271, 5.002], [9.543, 9.059, 9.496], [2.742, 4.193, 11.781], [6.914, 3.77, 11.449], [2.5, 8.381, 8.066], [2.096, 2.129, 6.402], [8.59, 2.023, 6.203], [3.561, 7.549, 10.813], [5.71, 4.23, 5.429], [5.738, 3.947, 8.694], [2.934, 0.969, 13.247], [5.424, 4.336, 11.85], [7.473, 0.764, 10.952], [2.014, 2.497, 19.005], [1.685, 7.072, 7.531], [0.053, 6.23, 5.792], [9.991, 10.393, 5.919], [1.025, 9.971, 6.145], [5.478, 2.614, 18.927], [6.66, 10.376, 8.381], [6.28, 5.552, 6.217], [3.852, 8.416, 7.185], [5.303, 1.534, 5.128], [3.381, 3.003, 5.976], [5.571, 2.79, 7.555], [1.128, 8.597, 5.316], [0.27, 3.507, 12.704], [5.718, 0.02, 5.576], [2.946, 6.941, 5.225], [3.656, -0.112, 17.165], [8.994, 9.088, 17.391], [7.26, 9.082, 20.902], [7.222, 4.904, 17.116], [2.081, 7.686, 18.695], [7.258, 3.835, 20.903], [6.484, 2.168, 16.841], [9.011, 3.509, 22.714], [9.01, 8.761, 22.715], [5.508, 4.95, 21.197], [8.747, 8.648, 15.288], [1.849, -0.051, 18.929], [10.762, 1.323, 18.573], [10.759, 9.084, 20.899], [2.017, 1.067, 22.662], [9.009, 10.198, 21.189], [2.135, 3.901, 17.583], [3.722, 1.289, 18.612], [10.66, 1.382, 15.25], [10.762, 1.109, 20.708], [5.511, 1.067, 22.661], [3.757, 3.836, 20.904], [8.927, 2.492, 18.161], [10.545, 0.074, 16.847], [5.511, 10.197, 21.19], [5.514, 0.004, 18.962], [2.007, 3.507, 22.722], [10.682, 7.921, 17.104], [11.011, 5.162, 17.092], [7.26, 6.36, 20.712], [3.759, 7.613, 22.294], [9.077, 5.224, 18.937], [3.759, 2.36, 22.289], [9.256, 4.162, 16.766], [10.76, 2.363, 22.29], [3.915, 7.917, 16.917], [2.123, 8.984, 17.123], [2.005, 8.76, 22.716], [2.009, 4.948, 21.196], [10.754, 6.544, 18.621], [9.351, 0.657, 14.05], [3.762, 1.113, 20.702], [9.094, 0.017, 19.056], [3.86, 6.648, 18.593], [5.505, 3.507, 22.718], [7.233, 6.484, 18.614], [5.466, 9.268, 17.286], [10.763, 3.832, 20.903], [9.002, 1.07, 22.659], [2.02, 5.218, 19.117], [2.016, 6.32, 22.666], [2.008, 10.2, 21.188], [8.906, 7.721, 18.855], [3.764, 6.363, 20.709], [3.758, 9.088, 20.907], [10.759, 6.359, 20.712], [9.011, 6.319, 22.667], [3.83, 5.104, 17.217], [7.276, 1.341, 18.543], [7.258, 1.11, 20.703], [5.511, 8.757, 22.715], [7.26, 7.611, 22.294], [4.166, 1.905, 13.737], [11.147, 2.626, 16.895], [10.76, 7.615, 22.291], [5.545, 5.212, 19.015], [7.038, 7.747, 16.971], [7.258, 2.362, 22.287], [9.011, 4.949, 21.194], [5.51, 6.317, 22.671], [7.017, 1.691, 14.156], [9.42, 3.118, 15.062], [9.699, 4.985, 13.46], [5.499, 1.826, 15.086], [1.732, 8.442, 15.214], [7.114, 2.127, 11.722], [8.642, 2.417, 13.317], [5.633, -0.159, 15.424], [7.431, 10.35, 17.137], [5.059, 8.037, 11.273], [10.6, 6.794, 13.14], [7.71, 10.35, 14.866], [7.737, 6.952, 15.408], [10.465, 7.521, 15.078], [5.385, 3.759, 15.426], [2.713, 8.606, 13.662], [9.19, 5.769, 15.266], [3.741, 2.615, 17.054], [10.38, 6.842, 10.475], [5.53, 7.77, 18.908], [5.459, 3.878, 17.37]]}, "run_times": ["melt and quench of 2 cells with the learned potential PET-MAD, 64 runs (163 atoms): 2,509 to 5,820 s each on 4 vCPUs (AMD EPYC, Intel Xeon).", "r²SCAN relaxation, 128 runs (163 atoms): 96 to 949 s each on 16 vCPUs (AMD EPYC, Intel Xeon).", "HSE06 single point, 4 runs (163 atoms): 372 to 1,101 s each on 16 vCPUs (AMD EPYC, Intel Xeon)."]}